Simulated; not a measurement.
{"formula": "RbLi2(NH2)3", "space_group": "Cmcm", "property": "lattice thermal conductivity", "of": {"temperature_K": 300}, "method": {"name": "harmonic phonons by finite displacements in r²SCAN+rVV10", "program": "Our DFT code for the forces and phonopy 4.13 for the interpolation, with our own scripts for the force constants and sums", "known_error": "In our tests of r²SCAN, 11 of 136 crystals with a measured structure had an imaginary mode, and in 7 crystals whose lowest mode was at 20i to 73i cm⁻¹, VASP's lay within 9 cm⁻¹ of it."}, "notes": ["Wavevectors q are in the reciprocal axes of the conventional cell. After ≡ comes the shortest equivalent one.", "The remaining notes are on the crystal's structure and ground state.", "The gap in r²SCAN+rVV10 is typically 20 to 30% too narrow, by our tests."], "caution": "Some of these results are doubtful; see the notes after them.", "values": {"conductivity_W_per_m_K": null}, "structure": {"cell": {"a": 8.504, "b": 10.826, "c": 5.21}, "sites": [["Rb", "4c", 0, 0.2159, 0.25], ["Li", "8e", 0.3544, 0, 0], ["N", "4c", 0, 0.599, 0.25], ["N", "8g", 0.2249, 0.8979, 0.25], ["H", "8g", 0.0927, 0.6589, 0.25], ["H", "8g", 0.1144, 0.9348, 0.25], ["H", "8g", 0.202, 0.8056, 0.25]], "relaxed_in": "r²SCAN+rVV10", "starting_structure": "a calculated one from the Materials Project"}, "ground_state": {"method": "r²SCAN+rVV10", "program": "our DFT code", "energy_above_hull_meV_per_atom": 10, "magnetic_order": "none"}, "notes_on_the_results": {"notes": ["No conductivity was calculated, since the Boltzmann equation needs every phonon to be real.", "There are imaginary modes at 6 of the 6 wavevectors that were calculated. The lowest calculated mode is 245i cm⁻¹ at the zone-boundary point q = (1, 0, 0) ≡ (0, 1, 0). It has 92% of its kinetic energy on H, and moves the atoms mostly along c. H moves furthest. So the crystal would distort at 0 K, unless zero-point motion prevents it. Heat can make such a structure stable, which harmonic phonons can't show."]}, "run_times": {"this_property": ["Our DFT code, r²SCAN+rVV10 single point (24 atoms, 64 k-points): 11 s on 4 vCPUs (AMD EPYC).", "Our DFT code, r²SCAN+rVV10 single point, 97 runs: from 6 s to 16 s (both of those: 48 atoms, 32 k-points) on 16 vCPUs (AMD EPYC), summing to 18 min.", "Our DFT code, r²SCAN DFPT permittivity and Born charges with their ground state (24 atoms, 75 k-points, further k-points of its own for the field's response): 14 s on 16 vCPUs (AMD EPYC).", "phonopy, phonon spectrum and thermal properties from given force constants (24 atoms): 6 s on 4 vCPUs (AMD EPYC).", "phonopy, phonon density of states from given force constants (24 atoms): 2 s on 4 vCPUs (AMD EPYC).", "Together these used 4.8 vCPU-hours."]}}